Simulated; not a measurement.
{"formula": "Mg3InTe4", "space_group": "I-42m", "property": "orbital make-up of the electronic states", "method": {"name": "r²SCAN+rVV10, with Löwdin's projections of the states", "program": "our DFT code", "known_error": "In our tests on 61 crystals, our DFT code and VASP agreed within 0.05 eV on a centre and 1 point on a share nine times in ten, but another choice of orbitals often changes a share by 10 to 60% of itself, and typically moves a centre by 0.1 eV, or by 0.3 for an early metal's d and 0.7 for a metal's p."}, "notes": ["Our DFT code projects the states on free atoms' orbitals, made orthogonal by Löwdin's method, and our own script averages over energy, so counts and shares are approximate.", "A shell's centre is the mean energy of the middle 80% of its filled states, over all its element's atoms, and its marks are the means around their 10% and 90% points. Its count includes its share of the bonds, so a formally empty shell has one too.", "Energies are from the Fermi level, and states are counted down to −17 eV. A shell may have gaps between its marks, so its centre is a mean and needn't be a level. Weight in a distant band can pull a mark far out, and the centre too.", "Densities of states are of both spins, and are converged to about 5%, except beside narrow peaks and in dips. Those at the Fermi level are averaged over about 0.1 eV, so beside a steep edge they take in its tail.", "The rest of the states lies in shells that aren't named, such as most elements' outer s, or in no orbital, as between the atoms. Most metals' empty p shells aren't projected on, so their neighbours' counts and shares take in part of that weight.", "These states are calculated without spin–orbit coupling, which would split In 5p and Te 5p."], "structure": {"cell": {"a": 6.556, "c": 13.102}, "sites": [["Mg", "2a", 0, 0, 0], ["Mg", "4d", 0, 0.5, 0.25], ["In", "2b", 0, 0, 0.5], ["Te", "8i", 0.2351, 0.2351, 0.1307]], "relaxed_in": "r²SCAN+rVV10", "starting_structure": "a calculated one from the Alexandria database"}, "values": {"filled_shells": {"In 5s": {"electrons_per_atom": 1.5, "centre_eV": -4.99, "lower_mark_eV": -8.7, "upper_mark_eV": -0.1}, "In 5p": {"electrons_per_atom": 1.5, "centre_eV": null, "lower_mark_eV": null, "upper_mark_eV": -2.8}, "Te 5s": {"electrons_per_atom": 1.8, "centre_eV": -12.0, "lower_mark_eV": -12.4, "upper_mark_eV": -10.9}, "Te 5p": {"electrons_per_atom": 5.1, "centre_eV": -3.52, "lower_mark_eV": -5.2, "upper_mark_eV": -2.5}}, "states_at_the_fermi_level_per_eV_per_atom": 0.43, "mean_states_per_eV_per_atom_in_ranges_from_the_fermi_level": {"−1.5 to 0 eV": 0.083, "−0.3 to 0 eV": 0.36, "0 to 0.3 eV": 0.34, "0 to 1.5 eV": 0.14}, "shares_at_the_fermi_level_percent": {"Te 5p": 50, "In 5s": 36, "Te 5s": 3, "In 5p": 2, "the rest": 9}, "states_at_the_fermi_level_per_eV_per_atom_of_its_element": {"In 5s": 1.23, "In 5p": 0.063, "Te 5s": 0.028, "Te 5p": 0.43}}, "ground_state": {"method": "r²SCAN+rVV10", "program": "our DFT code", "energy_above_hull_meV_per_atom": 115, "magnetic_order": "none"}, "notes_on_the_results": {"notes": ["Part of In 5p lies far down, among the s bands, which pull its lower mark down to −12.0 eV, and can pull its centre too, which comes out at −5.18 eV, so neither is given as a value.", "Within 1.5 eV of the Fermi level the density of states, per eV and atom and averaged over about 0.1 eV, is highest (0.45) at −0.05 eV. It stays above half of that from −0.28 to +0.33 eV. Unaveraged, it is under 0.002, as in a gap or a very light band, from about −2.17 to −0.57 eV."]}, "run_times": {"this_property": ["Our DFT code, r²SCAN+rVV10 single point with density of states (8 atoms, 6×6×6 k-mesh, 11×11×11 k-mesh for the density of states): 26 s on 16 vCPUs (Intel Xeon)."]}}